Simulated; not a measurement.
{"step": "AlH2(acac)* → AlH2* + acac*", "abbreviations": {"acac": "acetylacetonate, C5H7O2"}, "face": "CoAl(110)", "about": "Part of a network of reactions for the thermal atomic layer deposition of CoAl on itself. The slab was cut from the crystal at rev-vdW-DF2's lattice (a = 2.839 Å), and is 6.2 Å thick, with its lowest 50% of atoms held and Al and Co outermost. It's the face that NiAl and RhAl have lowest in rev-vdW-DF2, and its surface energy is 5% above that of CoAl's own lowest, (210), at the middle of the film's range of chemical potentials. In rev-vdW-DF2's tests of this slab with Cl, CO and an adatom, a finer k-mesh than the energies' moved an energy of adsorption by up to 0.02 eV (0.8%), a wider cell (where the site was the same) by 0.006 eV (0.3%), and more held layers by 0.04 eV (1.9%), where the percentages are of those energies' mean size. The clean slab has no moment in rev-vdW-DF2, but r²SCAN+rVV10 has a magnetic state that is 41 meV an atom lower, which isn't used.", "method": "Plane-wave PAW DFT in our DFT code. rev-vdW-DF2 made the structures and vibrations, from starts that learned potentials proposed, and r²SCAN+rVV10, optB88-vdW and RPBE are single points on those structures. optB88-vdW is close kin to rev-vdW-DF2, so their agreement shows little, and RPBE has no dispersion, so it binds large fragments too weakly. A star marks what is adsorbed. Each fragment is alone in its cell on a clean face, where a film that grows is crowded and rough. Energies are electronic, with no zero-point energy unless they say so. The slab is Al32Co32, with its lowest 32 atoms held, in a cell of 0.91 nm² by 25 Å, with a dipole correction. Its k-mesh is 2×2 shifted for structures and 3×3 shifted for energies, which are extrapolated from a Gaussian smearing of 0.2 eV. Each energy had a search for lower electronic states. rev-vdW-DF2's also tested for a magnet, and the other methods have spin only where it found one. Wavenumbers are with the slab held still, so by the reduced mass the stretch of a bond to one of its atoms is too low, by up to about half where that atom is much the lighter. Reactants and products are each at their lowest found, and apart, from runs that aren't among those timed here. Free molecules and solids were relaxed in rev-vdW-DF2 too, in cells and meshes of their own, and each method has one cutoff for them and the slab. Atoms count as bonded within 1.22 times the sum of their covalent radii plus 0.1 Å, and hollows of different stacking aren't told apart.", "search": "The learned potential PET-MAD began 64 scans, and refined the lowest, which it also tried at 24 other places. Another learned potential climbed from 32 copies of the lowest tops. DFT tried 2 of the lowest paths, and a lower one may exist. Moves between sites and conformers are taken to be faster than the step. One calculator jumped between all these structures, which is the likely cause of any warning on its trajectory's energy.", "known_errors": ["Against 15 barriers of small molecules on Ru, Rh, Ir and NiAl, derived from measurements (three are those of functionals that match molecular beams, one of them RPBE), the mean absolute error was 0.41 eV (46% of the mean size) in rev-vdW-DF2, 0.50 (55%) in r²SCAN+rVV10, 0.35 (39%) in optB88-vdW and 0.16 (18%) in RPBE. On average rev-vdW-DF2 put the 7 from the gas 0.56 eV (77%) too low, the 5 splittings on the surface 0.29 eV (31%) too low and the 3 recombinations 0.28 eV (22%) too high. In rev-vdW-DF2, 29 differences between them of over 0.2 eV (0.87 on average) were 58% off, and 86% had the right sign. So rev-vdW-DF2 missed our pass mark (0.2 eV and 25%, with differences under 50% off and 85% right in sign). RPBE met it. Trends between faces are barely tested. No measured case had a halogen, a precursor or a large ligand, or was on Mo or a silicide.", "In all 26 whole reactions that were checked against tabulated enthalpies (of metal halides, carbonyls and RuO₄), all four methods put the way from the gaseous precursor to the film too far uphill, by a mean 1.6 to 1.9 eV a molecule (47% to 57% of the mean size). Their spread doesn't show this error, and how it's shared among the steps is unknown.", "A random 162 steps were searched again on PET-MAD alone, about three times as hard and from another seed. In rev-vdW-DF2 its top was over 0.1 eV lower (about 14% of a typical barrier) in 24, and that much higher in 11. Only 10 of the lower ones were converged saddles that lead to the products, and those were at most 0.5 eV lower.", "As a test of the program alone, VASP made r²SCAN+rVV10 single points on the same structures for 1099 steps of smaller fragments without spin. Its barriers differed from our DFT code's by a mean 0.004 eV (0.6% of their mean size), and by at most 0.03."], "outcome": "The top is a saddle that was converged on DFT's forces, with a negative curvature along its mode. DFT relaxations from its two sides gave the structures before and after it. Those could stop at 0.05 eV/Å, so either may be a shelf and no true minimum.", "top_above_the_reactants_eV": {"rev-vdW-DF2": 1.85, "r²SCAN+rVV10": 1.93, "optB88-vdW": 1.94, "RPBE": 2.89, "range": "1.04 eV, 48% of their mean size (0.09 eV without RPBE)"}, "top_above_the_free_molecule_eV": {"rev-vdW-DF2": -1.64, "r²SCAN+rVV10": -2.09, "optB88-vdW": -1.43, "RPBE": 0.37, "range": "2.46 eV, 178% of their mean size (0.66 eV without RPBE)", "signs": "differ, but only by RPBE's"}, "reaction_energy_eV": {"rev-vdW-DF2": 1.05, "r²SCAN+rVV10": 1.03, "optB88-vdW": 1.18, "RPBE": 2.04, "range": "1.01 eV, 76% of their mean size (0.15 eV without RPBE)", "signs": "agree"}, "rates": {"about": "By transition-state theory, at kT/h over the highest in free energy of the top and the two sides, with no tunnelling, diffusion or count of equivalent paths. Where two fragments meet, a constant is per site, and is to be multiplied by both coverages. The adsorbate's atoms vibrate harmonically on a rigid slab, with imaginary modes and those under 50 cm⁻¹ raised to that, which understates the entropy of what is loosely bound.", "°C": [200, 300, 400], "forward": {"rev-vdW-DF2_zero_point_change_to_the_top_eV": -0.09, "rev-vdW-DF2_prefactor_over_the_top_at_300_°C_per_s": "9.4e+10", "log10_rate_constant_per_s": {"rev-vdW-DF2": [-7.7, -4.5, -2.1], "r²SCAN+rVV10": [-8.6, -5.2, -2.7], "optB88-vdW": [-8.7, -5.3, -2.8], "RPBE": [-18.8, -13.6, -9.9], "range": [11.1, 9.1, 7.8], "range_without_RPBE": [1.0, 0.8, 0.7]}}, "backward": {"rev-vdW-DF2_zero_point_change_to_the_top_eV": -0.01, "rev-vdW-DF2_prefactor_over_the_top_at_300_°C_per_s": "6.5e+12", "log10_rate_constant_per_s": {"rev-vdW-DF2": [4.3, 5.8, 6.9], "r²SCAN+rVV10": [3.3, 4.9, 6.1], "optB88-vdW": [4.8, 6.2, 7.2], "RPBE": [3.8, 5.4, 6.5], "range": [1.5, 1.3, 1.1], "range_without_RPBE": [1.5, 1.3, 1.1]}}, "from_the_gas": {"about": "Of an ideal gas that is trapped at every collision, and then either leaves or takes this step, on 15 sites a nm².", "collisions_per_site_and_s_at_10_Pa": [7100.0, 6500.0, 6000.0], "log10_chance_per_collision": {"rev-vdW-DF2": [0.0, 0.0, 0.0], "r²SCAN+rVV10": [0.0, 0.0, 0.0], "optB88-vdW": [0.0, 0.0, 0.0], "RPBE": [-10.6, -9.9, -9.4], "range": [10.6, 9.9, 9.4], "range_without_RPBE": [0.0, 0.0, 0.0]}}}, "in_rev-vdW-DF2": {"apart": {"AlH2(acac)*": "Al to 2 Al and 2 Co; H to 1 Co (×2)", "AlH2*": "Al to 2 Al and 2 Co; H to 1 Co", "acac*": "C to 1 Co (×2); O to 1 Al and 1 Co (×2); C to 1 Al and 1 Co"}, "along_the_path": {"before": {"eV_against_the_top_on_the_structures_mesh": -0.74, "parting_Al1–O7_Å": 1.92, "bonded": "Al to 2 Al and 1 Co; C to 1 Co (×3); O to 1 Co; O to 1 Al; H to 1 Co"}, "top": {"eV_against_the_top_on_the_structures_mesh": 0.0, "parting_Al1–O7_Å": 2.01, "bonded": "Al to 2 Al and 1 Co; C to 1 Co (×3); O to 2 Al and 1 Co; O to 1 Al; H to 1 Co"}, "after": {"eV_against_the_top_on_the_structures_mesh": -0.76, "parting_Al1–O7_Å": 3.25, "bonded": "Al to 2 Al and 2 Co; C to 1 Co (×2); O to 2 Al and 1 Co; C to 1 Al and 1 Co; O to 2 Al; H to 1 Co"}}, "at_the_top": {"bonds_to_the_slab_Å": {"Al1–Co(s)": [2.29], "Al1–Al(s)": [2.64, 2.98], "C6–Co(s)": [2.02], "O7–Co(s)": [2.03], "O7–Al(s)": [2.35, 2.4], "C8–Co(s)": [2.1], "C10–Co(s)": [2.08], "O15–Al(s)": [1.87], "H16–Co(s)": [1.55]}, "own_bonds_Å": {"C2–C6": 1.5, "Al1–O7": 2.01, "C6–O7": 1.39, "C6–C8": 1.48, "C8–C10": 1.45, "C10–C11": 1.52, "C10–O15": 1.4, "Al1–H16": 1.94, "Al1–H17": 1.58}, "bader_charge_e": -1.1, "bader_charges_e": {"Al1": 1.91, "C2": 0.03, "C6": 0.39, "O7": -1.33, "C8": -0.17, "C10": 0.34, "C11": 0.03, "O15": -1.26}, "work_function_eV": {"clean": 5.0, "with_it": 4.16}, "d_band_centre_of_the_bonded_atoms_when_clean_eV": -0.72, "largest_move_of_a_slab_atom_Å": 0.28, "wavenumbers_cm-1": "76i 77 108 126 182 195 199 227 246 253 270 284 314 336 345 365 414 434 445 482 541 571 626 665 777 788 879 923 983 1002 1015 1063 1156 1196 1205 1349 1351 1369 1409 1420 1422 1430 1689 1893 2907 2910 2973 2982 3010 3018 3022", "structure_Å": "Al1 0.00 0.00 1.90; C2 3.28 -2.07 2.95; H3 3.04 -1.65 3.94; H4 2.60 -2.91 2.74; H5 4.32 -2.45 2.99; C6 3.14 -1.01 1.89; O7 1.84 -0.72 1.52; C8 4.09 0.13 1.89; H9 4.99 -0.08 2.48; C10 3.72 1.53 1.81; C11 4.36 2.46 2.82; H12 5.44 2.28 2.91; H13 3.88 2.30 3.80; H14 4.22 3.52 2.55; O15 2.38 1.84 1.56; H16 -0.25 1.79 1.19; H17 -0.20 -0.05 3.47; Al(s) 2.00 1.01 -0.07; Al(s) 0.41 -1.48 -0.25; Co(s) -0.40 0.99 -0.13; Co(s) 2.90 -1.37 -0.08; Co(s) 4.56 0.92 0.01"}}, "notes": ["No barrier was sought between the gas and its adsorbed state."], "run_times": ["a search for a fragment's poses with the learned potential PET-MAD (81 atoms): 621 s on 16 vCPUs (AMD EPYC).", "a search for a step's saddles with the learned potential PET-MAD (81 atoms): 3,775 s on 16 vCPUs (AMD EPYC).", "rev-vdW-DF2 search for a saddle and its ends in our DFT code, with the learned potential PET-MAD choosing the steps, 2 runs (81 atoms): 363 to 1,024 s each on 16 vCPUs (AMD EPYC, Intel Xeon).", "rev-vdW-DF2 relaxation of a slab in our DFT code (64 atoms): 17 s on 16 vCPUs (AMD EPYC).", "rev-vdW-DF2 single point on a slab in our DFT code, with a search for lower electronic states, 3 runs (64 to 81 atoms): 11 to 983 s each on 16 vCPUs (AMD EPYC).", "r²SCAN+rVV10 single point on a slab in our DFT code, with a search for lower electronic states, 2 runs (64 to 81 atoms): 66 to 243 s each on 16 vCPUs (AMD EPYC).", "optB88-vdW single point on a slab in our DFT code, with a search for lower electronic states, 2 runs (64 to 81 atoms): 23 to 64 s each on 16 vCPUs (AMD EPYC, Intel Xeon).", "RPBE single point on a slab in our DFT code, with a search for lower electronic states, 2 runs (64 to 81 atoms): 18 to 23 s each on 16 vCPUs (AMD EPYC).", "searches for saddles and their ends with a learned potential, and not DFT (81 atoms): 12 s on one shared H100.", "rev-vdW-DF2 force constants of an adsorbate by finite differences in our DFT code, 3 runs (81 atoms): 432 to 766 s each on 16 vCPUs (AMD EPYC, Intel Xeon)."]}